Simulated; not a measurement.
{"formula": "Ti4Pd2Pt3", "space_group": "C2/m", "property": "magnetic ground state among collinear orders", "method": {"name": "r²SCAN", "program": "dft", "known_error": "On metals with no moment on V to Ni or in an f shell in our tests, it told rightly whether a magnet has a net moment or is an antiferromagnet in 4 of 7, gave moments to 7 of 18 that have no magnetic order, and made weak magnets' moments several times too large. Its competing phases and elements may have used any of our builds. Put on one zero, their energies agreed within 0.13 meV per atom in nine of ten, but about one magnetic run in fifty ended in another state."}, "notes": ["The moments are spins alone, and a site's is that within a sphere whose radius is about 0.4 of its atom's shortest bond.", "A label such as Ti1 counts that element's sites, in the structure's order.", "The values with spin–orbit coupling rest on a further run, with no atom moved and the spins started along c. All the others leave it out.", "r²SCAN can give a metal moments that are too large, or that the real one lacks, and can choose the wrong order."], "caution": "Some of these results are doubtful; see the notes after them.", "values": {"magnetic_order": "antiferromagnetic", "kind_of_order_is_decided_in_this_method": false, "net_moment_μB_per_formula_unit": 0.0, "site_moments_μB": {"Ti1": [0.46, -0.46], "Ti2": [0.57, -0.57]}, "with_spin_orbit": {"sizes_of_spin_moments_μB": {"Ti": {"from": 0.45, "to": 0.57}}}, "without_it_on_the_same_k_points": {"sizes_of_spin_moments_μB": {"Ti": {"from": 0.46, "to": 0.58}}}, "list_of_orders": [{"order": "parallel spins", "energy_meV_per_magnetic_atom": 0}, {"order": "the ground state's order (spins opposed in none of the Ti1–Ti1 pairs at 2.69 Å, none of the Ti1–Ti2 pairs at 2.97 Å, all at 3.69 Å and all of the Ti2–Ti2 pairs at 3.78 Å)", "energy_meV_per_magnetic_atom": 0.2}, {"order": "parallel spins with other moments on Ti", "energy_meV_per_magnetic_atom": 7.9}, {"order": "spins opposed in all of the Ti1–Ti1 pairs at 2.69 Å, none of the Ti1–Ti2 pairs at 2.97 Å, none at 3.69 Å and none of the Ti2–Ti2 pairs at 3.78 Å (0.2 to 0.6 μB on Ti)", "energy_meV_per_magnetic_atom": 16.9}]}, "structure": {"cell": {"a": 8.666, "b": 4.015, "c": 8.234, "beta": 104.07}, "sites": [["Ti", "4i", 0.0236, 0, 0.346], ["Ti", "4i", 0.335, 0, 0.111], ["Pd", "4i", 0.3323, 0, 0.7832], ["Pt", "2a", 0, 0, 0], ["Pt", "4i", 0.3373, 0, 0.4296]], "relaxed_in": "r²SCAN", "starting_structure": "a calculated one from the Alexandria database"}, "ground_state": {"method": "r²SCAN", "program": "dft", "energy_above_hull_meV_per_atom": 54}, "notes_on_the_results": {"notes": ["By their coarse meshes of k-points, the list's energies can be several meV off.", "The magnetic order is undecided, since the lowest states are too close to rank with confidence. One of them has a net moment of 2.6 μB per formula unit, and the values are for another. Spins are parallel out to 2.98 Å, and opposed in all of the Ti1–Ti2 pairs at 3.68 Å and in all of the Ti2–Ti2 pairs at 3.75 Å.", "This is the lowest state found from 25 collinear starts. The list's distances and energies, per Ti, are from rougher runs with fewer k-points, on the structure relaxed from parallel spins. With the two compared states relaxed and with the full k-points, this state lies 1.7 meV per Ti below parallel spins. The list leaves out further states, from +11.9 up."]}}